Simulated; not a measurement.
{"formula": "U3Np2PuN6", "space_group": "C2/m", "property": "Bader charges", "method": {"name": "r²SCAN, with Bader's analysis of the density", "program": "our DFT code", "known_error": "In our tests on over 100 crystals, our DFT code's and VASP's mean charges of an element differed by 0.01 e in the median, and by about 0.3 e at most, in perchlorates, where our DFT code's match a calculation with all the electrons."}, "notes": ["A Bader charge is not an oxidation state: in a salt it's usually smaller, and in an alloy it also counts how the atoms share the space.", "Our own script averages the atoms' charges, and gives any maximum of the density on a bond between two like atoms of a non-metal or metalloid to those atoms.", "Electrons between the atoms, as in an electride, count as an atom's unless the density has a maximum there.", "The values leave out spin–orbit coupling.", "The remaining notes are on the crystal's structure and ground state.", "A partly filled 5f shell has several states in r²SCAN, and a calculation can end in one that is up to 0.1 eV per atom above the lowest, with another gap and another ranking of the magnetic orders. In our tests, r²SCAN's volumes for metals with moments on uranium, plutonium or americium ran from 6% too small to 15% too large. In our tests against measurement, r²SCAN bound U₂N₃ too strongly, by 0.12 to 0.15 eV per atom, though it had UN's formation energy right.", "r²SCAN can give a metal moments that are too large, or that the real one lacks, and can choose the wrong order."], "caution": "The crystal's structure or ground state is in some doubt; see the notes after the results.", "structure": {"cell": {"a": 6.029, "b": 10.524, "c": 5.994, "beta": 110.02}, "sites": [["U", "2a", 0, 0, 0], ["U", "4g", 0, 0.3338, 0], ["Np", "4h", 0, 0.1664, 0.5], ["Pu", "2d", 0, 0.5, 0.5], ["N", "4i", 0.2554, 0, 0.767], ["N", "8j", 0.2448, 0.1697, 0.2338]], "relaxed_in": "r²SCAN", "starting_structure": "a calculated one from the Alexandria database"}, "values": {"mean_charges_e": {"U": 1.88, "Np": 1.63, "Pu": 1.47, "N": -1.73}, "mean_basin_volumes_Å3": {"U": 17.5, "Np": 18.3, "Pu": 18.4, "N": 11.9}}, "ground_state": {"method": "r²SCAN", "program": "our DFT code", "energy_above_hull_meV_per_atom": 6, "magnetic_order": "antiferromagnetic", "kind_of_order_is_decided_in_this_method": false}, "notes_on_the_results": {"notes": ["The remaining notes are on the crystal's structure and ground state.", "The ground state's moments on uranium, neptunium and plutonium are the spins alone, without the orbital moments that spin–orbit coupling brings. The real moments on uranium, neptunium and plutonium, and their order, may be quite different, and in many such metals they vanish.", "The magnetic order is undecided, since the lowest states are too close to rank with confidence.", "In its magnetic order, a distortion strains the crystal by up to 0.8% and shifts atoms by up to 0.01 Å, which is averaged out in the structure that is given.", "DFT can miss strong correlation in the 5f bands of uranium, neptunium and plutonium, so the real states at the Fermi level may be quite different.", "Spin–orbit coupling takes the ground state's density of states at the Fermi level from 0.56 to 0.91 per eV per atom. So large a change may come from a sharp peak, and is then unreliable."]}, "run_times": {"this_property": ["Our DFT code, r²SCAN single point with Bader charges (24 atoms, 288 k-points, spin-polarised): 5.3 min on 16 vCPUs (AMD EPYC)."]}}